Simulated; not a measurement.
{"property": "binding energies and charge levels of a defect pair", "host": "litharge-type SnO", "formula": "SnO", "space_group": "P4/nmm", "defect": "K on a site of Sn next to an interstitial H", "symbol": "K_Sn–H_i", "method": "The defects' values and the gaps are calculated by DFT, and not measured. The main ones are the hybrid HSE06's, with r²SCAN's beside them where those were obtained. The program is the DFT code, a plane-wave PAW code, at 420 eV, with one mean-value k-point in each supercell. In every functional the cell is held at r²SCAN's lattice, and the host's sites and the distances between them are r²SCAN's. At each charge r²SCAN relaxed many starts in the small cell (sites, bonds made or broken, spins and random moves), and the best of those in the main cell. HSE06 then relaxed the best few at the charges that might be stable, with further starts where a carrier might settle on one atom. Charged cells have Kumagai and Oba's correction (Phys. Rev. B 89, 195205), by our own code, with the static permittivity. Band edges are the perfect crystal's in the same functional, a hybrid's from a coarse mesh plus r²SCAN's change to a fine one, and they aren't shifted to the measured gap. As a check of the size, r²SCAN's lowest structures were relaxed again in the large cell. There is no spin–orbit coupling, dispersion term or vibrational energy. Each run's spin is collinear and fixed. Open shells with no net spin were tried only on dangling bonds in a covalent crystal, or where some moments had turned over by themselves. Holes on separate anions were mostly tried only with parallel spins, so their net spin is undecided.", "known_error": "Against 60 measured levels of pairs, most of them in Si and none a deep one in an oxide, this method's HSE06 missed by 0.09 eV on average and by at most 0.42, so close levels or spins may be in the wrong order, and 14 of the 60 came out metastable or at or beyond a band's edge. Against 18 measured binding energies HSE06 missed by 0.21 eV on average and by at most 0.74, nearly always binding too strongly. Other functionals' values weren't checked against measurements. Levels in wide-gap oxides and nitrides are probably less sure, since they move with the share of exact exchange. The large cell moved about 95% of r²SCAN's levels and bindings by 0.09 eV or less, though it tends to move a layered host's further. Searching 61 defects again, with three times the random moves, found a lower state in HSE06 for 5 of them, by 0.2 to 0.5 eV, and at 7 of 183 stable charges.", "definitions": "The two parts are nearest neighbours of their kinds of site, and an interstitial lies beside its partner or on an atom beside it. A binding energy is the separate parts' energy less the pair's, so it's positive where they attract. At a fixed charge the parts share it in the cheapest way that their counted states allow, which may leave a hole (h⁺) or an electron (e⁻) to the crystal. At a given Fermi level each has its own stable charge, and electrons come and go at that level. A neutral defect is the lowest of its neutral state and its charged ones with their carriers given to the crystal, at the band's edge or self-trapped. Each charge has the lowest sites, shape and spin that were found for it, so a level may join states on unlike sites. Levels are thermodynamic. Stable charges, structures and unlabelled values are HSE06's. A level at or just beyond an edge is of a localised state, and may lie inside the real gap, above all where HSE06's is too narrow. Another functional's values are for the same charges, from its own valence band, and may lie outside its own gap. They're left out where no such state was obtained in it, or its lowest isn't counted. A state isn't counted if a carrier has over 30% of its weight spread on the far half of the atoms, so shallow, hydrogen-like levels are missing, and such a donor or acceptor shows as charged across the gap. Nor is one in which the host breaks down at an extreme charge, by joining its anions with more holes than the parts bring or by further atoms leaving their sites, though most that have a milder charge's shape do count, as do most pairs with v_O at +2. Such states weren't searched in full. A state's energy is its cell's less the perfect cell's, with its electrons exchanged at the valence band's top and no reservoir for its atoms. Its nearest atoms are in Å from its middle. An atom's moment is the spin in its share of the cell, which can be a neighbour's dangling bond's. A small v is a vacancy.", "notes_with_values_in_HSE06_unless_they_name_another_method": [], "band_gap_eV": {"HSE06": 0.61, "r2SCAN": 0.37}, "binding_energies": {"at_fixed_charge": [{"reaction": "K_Sn(-1) + H_i(+1) → K_Sn–H_i(0)", "binding_eV": {"HSE06": 0.58, "r2SCAN": 0.59, "r2SCAN_in_the_large_cell": 0.57}}], "by_fermi_level_in_HSE06": [{"fermi_level": "the valence band's top", "reaction": "K_Sn(-1) + H_i(+1) → K_Sn–H_i(0)", "binding_eV": {"HSE06": 0.58}}, {"fermi_level": "mid-gap", "reaction": "K_Sn(-1) + H_i(+1) → K_Sn–H_i(0)", "binding_eV": {"HSE06": 0.58}}, {"fermi_level": "the conduction band's bottom", "reaction": "K_Sn(-1) + H_i(+1) → K_Sn–H_i(0)", "binding_eV": {"HSE06": 0.58}}], "between_neutral_defects_in_HSE06": {"binding_eV": {"HSE06": 1.19}, "with_their_carriers_in_the_crystal": ["K_Sn(-1)", "H_i(+1)"]}}, "stable_charges_in_HSE06": [0], "charge_transition_levels": [], "parts_alone": {"K_Sn": {"stable_charges_in_HSE06": [-1], "charge_transition_levels": []}, "H_i": {"stable_charges_in_HSE06": [1], "charge_transition_levels": [], "levels_at_or_just_beyond_an_edge_in_HSE06": [{"transition": "(+1/-1)", "above_valence_band_eV": {"HSE06": 0.71, "r2SCAN": 0.43, "r2SCAN_in_the_large_cell": 0.43}, "below_conduction_band_in_HSE06_eV": -0.1}]}}, "states": [{"method": "HSE06", "charge": 0, "stable_for_fermi_levels_eV": [0.0, 0.61], "net_spin_μB": 0, "structure": "One H lies between the sites, with 1 O at 0.97 Å. One K lies on a 4-fold site of Sn, with 4 O at 2.60 to 2.80 Å. Those two atoms are 3.76 Å apart.", "energy_eV": {"HSE06": 4473.069}, "of_which_Kumagai_Oba_correction_eV": 0, "nearest_atoms": ["H 0.01 -1.31 -1.35", "K -0.01 1.31 1.35", "O 0.02 -0.72 -0.58", "Sn -2.25 -0.38 -1.23", "Sn 2.27 -0.38 -1.23", "Sn 0.02 -2.30 1.04", "O -0.01 3.44 -0.15", "O 2.15 1.38 -0.11", "O -2.00 -2.29 0.00", "O -2.16 1.40 -0.11", "O 2.05 -2.27 0.00", "Sn 0.04 -2.29 -3.85", "O 0.02 -4.11 -0.03"], "next_state_found": {"method": "HSE06", "higher_by_eV": {"HSE06": 0.13}, "net_spin_μB": 0, "structure": "One K lies 0.51 Å from a 4-fold site of Sn, with 1 H at 2.46 Å and 4 O at 2.55 to 2.79 Å. One H lies between the sites, with 1 O at 0.97 Å. Those two atoms are 2.46 Å apart. Of the host's other atoms, these have drawn apart: Sn–O from 2.22 to 3.11 Å."}}, {"method": "HSE06", "charge": -2, "stable_for_fermi_levels_eV": null, "net_spin_μB": 0, "structure": "One K lies on a 4-fold site of Sn, with 1 H at 2.26 Å and 4 O at 2.53 to 2.59 Å. One H lies between the sites, with 1 Sn at 1.93 Å and 1 K at 2.26 Å. Those two atoms are 2.26 Å apart.", "energy_eV": {"HSE06": 4474.847}, "of_which_Kumagai_Oba_correction_eV": 0.436}], "search": {"charges_tried": [-2, -1, 0, 1], "r2SCAN_relaxations_in_the_small_cell": 201, "r2SCAN_relaxations_in_the_main_cell": 14, "HSE06_relaxations": 5}, "host_crystal": {"lattice": "relaxed in r²SCAN", "primitive_cell_Å": ["3.8076 0.0000 0.0000", "0.0000 3.8076 0.0000", "0.0000 0.0000 4.9395"], "atoms_Å": ["Sn 0.9519 0.9519 1.1471", "Sn 2.8557 2.8557 3.7924", "O 2.8557 0.9519 0.0000", "O 0.9519 2.8557 0.0000"], "static_permittivity_in_r2SCAN_xx_yy_zz": [20.8, 20.8, 11.6], "supercells": {"small": {"atoms": 72, "nearest_image_Å": 11.3}, "main": {"atoms": 120, "nearest_image_Å": 13, "matrix": [[-1, -2, 2], [2, 1, 2], [-2, 3, 0]], "k_point": [0.23, -0.23, -0.25]}, "large": {"atoms": 240, "nearest_image_Å": 17}}}, "run_times": ["search of many r²SCAN relaxations, four at a time, in the small cell, 7 runs (72 to 73 atoms): 952 to 1,717 s each on 16 vCPUs (AMD EPYC).", "r²SCAN relaxation, in the main cell, 15 runs: 53 to 229 s each on 8 vCPUs (AMD EPYC).", "HSE06 band edges, in the primitive cell (4 atoms): 7 s on 32 vCPUs (AMD EPYC).", "r²SCAN band edges, in the primitive cell, 2 runs (4 atoms): 6 to 8 s each on 32 vCPUs (AMD EPYC).", "HSE06 relaxation, in the main cell, 6 runs: 6 to 8 s each on one H100.", "r²SCAN relaxation, in the large cell, 2 runs: 5 to 7 s each on one H100."]}